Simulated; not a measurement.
{"formula": "Hf6CP2", "space_group": "P2_1/c", "property": "relaxed structure and formation energy", "method": {"name": "r²SCAN", "program": "dft", "known_error": "On compounds other than oxides and halides in our tests, it missed measured formation enthalpies by 0.06 eV per atom and volumes by 1.6% on average. Its competing phases and elements may have used any of our builds. Put on one zero, their energies agreed within 0.13 meV per atom in nine of ten, but about one magnetic run in fifty ended in another state."}, "notes": ["A learned potential took the relaxation's first steps, and DFT finished it. No distortion of lower symmetry was looked for, except any that an order of spins or orbitals brings, so the crystal may be unstable against one.", "The values with spin–orbit coupling rest on a further run, with no atom moved. All the others leave it out.", "The hull is built from a list of measured and predicted phases of these elements, in the same method. Most of those were relaxed by a learned potential and then loosely by DFT, which in a few left the potential's cell as it was.", "In our tests the cohesive energies of 22 transition metals missed by 0.4 eV per atom on average, and a compound carries its elements' errors in proportion.", "The states at the Fermi level are averaged over about 0.1 eV.", "A label such as Hf1 counts that element's sites, in the structure's order.", "Our list of phases has no other structure of this formula, so none was compared."], "values": {"formation_energy_eV_per_atom": -0.963, "energy_above_hull_meV_per_atom": 48, "cohesive_energy_eV_per_atom": 6.8, "band_gap_eV": 0.0, "states_at_fermi_level_per_eV_per_atom": 0.5, "unenhanced_sommerfeld_coefficient_mJ_per_K2_per_mol_of_atoms": 1.18, "density_g_per_cm3": 12.0, "volume_Å3_per_atom": 17.61, "magnetic_order": "none", "formation_energy_with_spin_orbit_eV_per_atom": -0.967, "band_gap_with_spin_orbit_eV": 0.0, "states_at_fermi_level_with_spin_orbit_per_eV_per_atom": 0.51, "dimensions_of_bonding": 3, "is_polar": false, "nearest_neighbours_Å": {"Hf–C": 2.24, "Hf–P": 2.59}, "neighbours": {"Hf1": "1 C at 2.24 Å, 2 P at 2.59 and 2.60 Å and 12 Hf at 3.08 to 3.56 Å", "Hf2": "1 C at 2.26 Å, 3 P (1 at 2.65, 1 at 2.68 and 1 at 2.93 Å) and 11 Hf at 3.12 to 3.55 Å", "Hf3": "1 C at 2.34 Å, 3 P (1 at 2.61, 1 at 2.65 and 1 at 2.79 Å) and 11 Hf at 3.08 to 3.56 Å", "C": "6 Hf (2 at 2.24, 2 at 2.26 and 2 at 2.34 Å) [CHf₆ octahedron, angles 84 to 96°]", "P": "8 Hf at 2.59 to 2.93 Å"}, "lowest_mixture_of_other_formulas": [{"formula": "Hf3CP", "space_group": "Cmcm", "share_of_atoms": 0.556, "formation_energy_eV_per_atom": -1.132, "structure_is_from": "Alexandria"}, {"formula": "Hf3P", "space_group": "P4_2/n", "share_of_atoms": 0.444, "formation_energy_eV_per_atom": -0.86, "structure_is_from": "the Materials Project"}], "energy_above_that_mixture_meV_per_atom": 48}, "structure": {"cell": {"a": 5.8, "b": 6.516, "c": 10.071, "beta": 123.61}, "sites": [["Hf", "4e", 0.0983, 0.0259, 0.2485], ["Hf", "4e", 0.2019, 0.6883, 0.0539], ["Hf", "4e", 0.3921, 0.1775, 0.052], ["C", "2a", 0, 0, 0], ["P", "4e", 0.3191, 0.1231, 0.7559]], "relaxed_in": "r²SCAN", "before_relaxation": {"source": "a calculated one from the Alexandria database", "space_group": "P2_1/c", "cell": {"a": 5.797, "b": 6.558, "c": 10.079, "beta": 123.57}, "sites": [["Hf", "4e", 0.1028, 0.0256, 0.2497], ["Hf", "4e", 0.2026, 0.6883, 0.0539], ["Hf", "4e", 0.3903, 0.1765, 0.0514], ["C", "2a", 0, 0, 0], ["P", "4e", 0.3178, 0.1219, 0.7551]]}}, "notes_on_the_results": {"notes": ["Through its 1 C and 2 P, Hf1 shares edges with 3 Hf, and corners with 13 Hf (Hf–P/C–Hf 68 to 180°). Through its 1 C and 3 P, Hf2 shares edges with 5 Hf, and corners with 16 Hf (Hf–P/C–Hf 68 to 180°). Through its 1 C and 3 P, Hf3 shares edges with 6 Hf, and corners with 14 Hf (Hf–P/C–Hf 72 to 180°).", "The formation energy is relative to hcp Hf, graphite and black P (measured enthalpies usually start from red P or else from white P, which lies higher).", "No lower state came from starting with parallel spins."]}, "run_times": {"relaxation_and_ground_state": ["The learned potential PET-MAD, first guess at the structure, which DFT may not use (18 atoms): 11 s on 4 vCPUs (Intel Xeon).", "r²SCAN single point (18 atoms, 36 k-points, spin-polarised): 77 s on 4 vCPUs (Intel Xeon).", "r²SCAN single point, 4 runs (18 atoms): from 13 s to 52 s (both of those: 120 k-points, spin-polarised, light settings) on 16 vCPUs, summing to 1.9 min.", "r²SCAN relaxation (18 atoms, 120 k-points, 6 steps): 66 s on 16 vCPUs (Intel Xeon).", "r²SCAN single point with band energies (18 atoms, 140 k-points, bands at 228 k-points): 73 s on 16 vCPUs (Intel Xeon).", "r²SCAN single point with density of states (18 atoms, 60 k-points, 480-point k-mesh for the density of states): 36 s on 16 vCPUs (Intel Xeon).", "r²SCAN+SOC single point with density of states (18 atoms, 60 k-points, 480-point k-mesh for the density of states): 2.2 min on 16 vCPUs (Intel Xeon).", "Together these used 2.0 vCPU-hours."]}}